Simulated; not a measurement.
{"formula": "FePtPaO6", "space_group": "P-31c", "property": "magnetocrystalline anisotropy and orbital moments", "method": {"name": "r²SCAN with spin–orbit coupling, in the projected form, self-consistently, without the spins' canting", "program": "dft", "known_error": "On insulators with first-row d³ or high-spin d⁵ ions in our tests, it missed the measured anisotropy by up to 0.35 meV per magnetic atom. On eight of those in the DFT code, second variation missed by up to 0.13 meV, which was half of that crystal's measured value, and gave the wrong sign for one with a tiny anisotropy. r²SCAN has no unique form for spins that can tilt. On 60 random magnets with small cells, in the DFT code but with older PAW data and coarser k-meshes, the spin–orbit part in its multicollinear form, which we trust less, differed from the projected form's by a median of 21%, and had the other sign for 6."}, "notes": ["In the calculated order, spins are opposed in all of the Fe–Fe pairs at 4.48 Å and in none at 5.27 Å. The real crystal's pattern can be another.", "The anisotropy is for 0 K, and includes the dipolar energy.", "The remaining notes are on the crystal's structure and ground state.", "Few compounds of Pa have been made, so a missing competing phase is likelier than usual.", "In our tests on oxides, the gap in r²SCAN with a U missed measured ones by 0.5 eV on average, and was about as often too wide as too narrow.", "r²SCAN+U can choose the wrong magnetic order, or give one to a crystal that really has none."], "caution": "Some of these results are doubtful; see the notes after them.", "values": {"anisotropy_constant_MJ_per_m3": -0.24, "anisotropy_energy_meV_per_magnetic_atom": -0.16, "easy_plane_at_right_angles_to": "c", "direction_is_clear_of_the_known_error": false}, "structure": {"cell": {"a": 5.271, "c": 8.957}, "sites": [["Fe", "2b", 0, 0, 0], ["Pt", "2c", "1/3", "2/3", 0.25], ["Pa", "2d", "2/3", "1/3", 0.25], ["O", "12i", 0.0227, 0.3382, 0.1238]], "relaxed_in": "r²SCAN+U (U = 2.5 eV on Fe)", "starting_structure": "a calculated one from the Alexandria database"}, "ground_state": {"method": "r²SCAN+U", "program": "dft", "energy_above_hull_meV_per_atom": 135, "magnetic_order": "antiferromagnetic"}, "notes_on_the_results": {"notes": ["The anisotropy is from self-consistent runs with spin–orbit coupling, which is too strong in a 5f shell for second variation. In r²SCAN, without the coupling, the spin moments within atomic spheres are Fe ±3.91, O ±0.08 μB. This calculation leaves out the U, so its moments and gap differ from the ground state's. Without spin–orbit coupling, and on a rough k-mesh, the gap is about 1.5 eV. With the coupling, the narrowest in the self-consistent runs is 1.36 eV.", "The spins come out lying in the plane at right angles to c. Along c they cost 0.162 meV per magnetic atom more, so K = −0.241 MJ/m³, to within about 0.009 from the k-points. In our tests on insulators semilocal functionals have missed by as much as this K, so which direction is easiest is in some doubt.", "None of our tests against measurement had a 5f shell with so small a moment, or none.", "The dipolar part is summed over the spin density of the run without spin–orbit coupling. It leaves out each atom's field on itself, taking an atom to be all the points that lie nearest to it. With touching spheres as the atoms, it would be −0.074 meV per magnetic atom, in place of −0.076.", "In its projected form, r²SCAN sees the spin density only along the direction that is being tested, so a tilt of the spins away from that direction has no exchange field. Symmetry lets the spins cant when they lie along some of these directions. The projected form leaves out the energy of that canting, which can exceed the whole anisotropy, and reverse its sign.", "The finest k-mesh has 196 points, with a smearing of 0.05 eV. The directions are compared by their free energies at that smearing. The PAW data and the cutoff, of 627 eV, are the defaults of the DFT code."]}, "run_times": {"this_property": ["r²SCAN single point (18 atoms, 48 k-points, spin-polarised): 13 s on 8 vCPUs (Intel Xeon).", "NumPy and SciPy, dipolar sum over the spin density: 10 s on 8 vCPUs (Intel Xeon).", "r²SCAN+SOC single point, 4 runs (18 atoms, non-collinear): from 39 s (48 k-points) to 4.8 min (196 k-points) on 8 vCPUs (Intel Xeon), summing to 8.6 min.", "Together these used 72 vCPU-minutes."]}}